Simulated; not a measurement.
{"formula": "Nb2S3", "space_group": "C2/m", "property": "band gap", "method": {"name": "HSE06, without phonons or spin–orbit coupling", "program": "dft", "known_error": "In our tests HSE06 left no gap in two magnets that are measured to have one of about 1 eV or more."}, "notes": ["The calculation keeps the crystal's symmetry, so it could miss a gap that needs orbitals or charges to order, or atoms to pair."], "caution": "The crystal's structure or ground state is in some doubt; see the notes after the results.", "structure": {"cell": {"a": 13.47, "b": 3.343, "c": 9.688, "beta": 124.16}, "sites": [["Nb", "4i", 0.1552, 0, 0.3685], ["Nb", "4i", 0.2556, 0, 0.1327], ["S", "4i", 0.0951, 0, 0.8302], ["S", "4i", 0.3661, 0, 0.4616], ["S", "4i", 0.3759, 0, 0.8458]], "relaxed_in": "r²SCAN", "starting_structure": "a guess, made by putting other elements into another crystal's structure, and relaxing or resizing it with learned potentials"}, "values": {"band_gap_eV": 0.0}, "ground_state": {"method": "r²SCAN", "program": "dft", "energy_above_hull_meV_per_atom": 76, "band_gap_eV": 0.0, "magnetic_order": "ferromagnetic", "kind_of_order_is_decided_in_this_method": false}, "notes_on_the_results": {"notes": ["Neither spin has a gap at the Fermi level in HSE06.", "The remaining notes are on the crystal's structure and ground state.", "The crystal lies 76 meV per atom above another structure of this formula, one from our own calculations in space group P6_322.", "The magnetic order is undecided, since the lowest states are too close to rank with confidence. DFT often gives a metal weak moments that the real one lacks, so this one's may not be real."]}, "run_times": {"this_property": ["HSE06 single point with band energies, 2 runs (10 atoms, 108 k-points, bands at 12 k-points, spin-polarised): 58 s to 1.8 min each on 16 vCPUs (AMD EPYC).", "PBEsol+U single point, 4 runs (10 atoms, 24 k-points, spin-polarised): 7 to 11 s each on 4 vCPUs (AMD EPYC), summing to 35 s.", "PBEsol+U search for the lowest filling of the orbitals (10 atoms, 24 k-points, spin-polarised, light settings): 3.2 min on 4 vCPUs (AMD EPYC).", "PBEsol+U single point (10 atoms, 24 k-points, spin-polarised): 84 s on 4 vCPUs (AMD EPYC).", "Together these used 65 vCPU-minutes."]}}